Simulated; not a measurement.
{"formula": "SrNiSn2", "space_group": "Cmcm", "property": "electric field gradients and quadrupole couplings", "method": {"name": "r²SCAN", "program": "our DFT code", "known_error": "In our tests on 74 crystals, 83 quadrupole couplings of various elements lay typically 10% from the measured ones, and within 25% four times in five, though small ones can be far off."}, "notes": ["The gradients are for atoms at rest. Vzz is the tensor's principal value of largest size. A coupling is the size of eQVzz/h, for the isotope's tabulated quadrupole moment Q (Stone, IAEA, INDC(NDS)-0833, 2021). A site's number counts its element's sites in the structure's order.", "Spin–orbit coupling is left out, which can move the gradients at and beside Sn. In our tests it moved some heavy elements' by next to nothing, and Bi's in Bi₂Se₃ by over half.", "The gradient at Ni is less sure than the known error says. In our repeats of gradients over 0.3 × 10²¹ V/m² that passed our other checks, our DFT code's and VASP's sizes differed by over a quarter at 17 of 48 sites of Ni and 12 of 44 of Ir, against 4% of all others."], "caution": "Some of these results are doubtful; see the notes after them.", "values": {"sites": {"Sr": {"Vzz_1e21_V_per_m2": 2.16, "asymmetry": 0.48, "isotope": "87Sr", "quadrupole_coupling_size_MHz": 15.9, "highest_NQR_line_MHz": 2.6}, "Ni": {"Vzz_1e21_V_per_m2": -2.08, "asymmetry": 0.71, "Vzz_axis": "along b (towards a neighbouring Sn)", "isotope": "61Ni", "quadrupole_coupling_size_MHz": 8.14, "highest_NQR_line_MHz": 4.4}, "Sn1": {"Vzz_1e21_V_per_m2": 8.14, "asymmetry": 0.1}, "Sn2": {"Vzz_1e21_V_per_m2": -11.4, "asymmetry": 0.44}}}, "structure": {"cell": {"a": 4.618, "b": 18.568, "c": 4.544}, "sites": [["Sr", "4c", 0, 0.1092, 0.25], ["Ni", "4c", 0, 0.3175, 0.25], ["Sn", "4c", 0, 0.4528, 0.25], ["Sn", "4c", 0, 0.7485, 0.25]], "relaxed_in": "r²SCAN", "starting_structure": "a calculated one from the Materials Project"}, "ground_state": {"method": "r²SCAN", "program": "our DFT code", "energy_above_hull_meV_per_atom": 0, "magnetic_order": "none"}, "notes_on_the_results": {"notes": ["By Löwdin's projections, Ni's d orbitals hold 8.94 electrons, and dxy + dx²−y² − (dxz + dyz)/2 − dz² is −0.06, with z along the axis of Vzz. These counts move charge from anions to cations, so they compare only between sites with like neighbours, and to about 0.03 electron. A positive imbalance makes Vzz more positive, but uneven p orbitals, which aren't counted, often outweigh it.", "At Sr, Sn1 and Sn2, a coarser mesh of k-points may change the gradient by up to a quarter, or by 0.04 × 10²¹ V/m² where it is small."]}, "run_times": {"this_property": ["Our DFT code, r²SCAN single point with electric field gradients, 2 runs (8 atoms): 14 s (1,944 k-points) and 17 s (1,008 k-points) on 16 vCPUs (AMD EPYC).", "Our DFT code, r²SCAN single point (8 atoms, 448 k-points): 34 s on 4 vCPUs (AMD EPYC).", "Together these used 11 vCPU-minutes."]}}